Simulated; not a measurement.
{"formula": "Sr2TaMoO6", "space_group": "I4/m", "property": "altermagnetism and spin splitting", "method": {"name": "r²SCAN+U (U = 2.7 eV on Mo)", "program": "dft", "known_error": "Its classing of a given order agreed with a second analysis for all 137 antiferromagnets in our tests, so it is as sure as the calculated order and structure."}, "notes": ["These values belong to the calculated collinear order, which may well not be the real one, and another order would have others.", "The values leave out spin–orbit coupling.", "The remaining notes are on the crystal's structure and ground state.", "The gap in r²SCAN+U may be too narrow, but a U on Mo or W can also open a gap in a crystal that is really a metal.", "r²SCAN+U can choose the wrong magnetic order, or give one to a crystal that really has none."], "caution": "The crystal's structure or ground state is in some doubt; see the notes after the results.", "values": {"is_altermagnet": false, "largest_spin_moment_within_a_sphere_μB": 1.66}, "structure": {"cell": {"a": 5.674, "c": 8.161}, "sites": [["Sr", "4d", 0, 0.5, 0.25], ["Ta", "2a", 0, 0, 0], ["Mo", "2b", 0, 0, 0.5], ["O", "4e", 0, 0, 0.2428], ["O", "8h", 0.194, 0.2902, 0]], "relaxed_in": "r²SCAN+U (U = 2.7 eV on Mo)", "starting_structure": "a calculated one, made by putting other elements into a structure from the Materials Project or the Crystallography Open Database and relaxing it with the learned potential PET-OMat"}, "ground_state": {"method": "r²SCAN+U", "program": "dft", "energy_above_hull_meV_per_atom": 0, "magnetic_order": "antiferromagnetic"}, "notes_on_the_results": {"notes": ["In the calculated order, spins are parallel out to 5.67 Å, and opposed in all of the Mo–Mo pairs at 5.72 Å and in none at 8.02 Å. The real crystal's pattern can be another.", "It isn't an altermagnet, since a translation takes one spin's atoms to the other's, which makes the two spins' bands the same at every k-point. None of the orders that were searched is one.", "The remaining notes are on the crystal's structure and ground state.", "The lowest calculated mixture of competing phases rests on the fitted energy of Mo, with which that metal's compounds are usually off by 0.1 eV for each of its atoms, and seldom by over 0.3. Alloys and other metal-rich compounds of Mo are left out in r²SCAN+U, and one of them might lower the mixture."]}}